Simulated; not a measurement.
{"formula": "Pd2Se3", "space_group": "Cmcm", "property": "shifts of the vibrations at Γ with pressure", "method": {"name": "harmonic modes at Γ, from force constants by displacements in r²SCAN+rVV10, in cells with 1% less and more volume, with the shape and atoms relaxed", "program": "The DFT code, with our own scripts for the modes and their slopes", "known_error": "In our tests on 14 insulators without moments, half of 62 measured slopes, all under 10 cm⁻¹ per GPa, were met within 0.4, and nine in ten within 1.1."}, "notes": ["A Grüneisen parameter is −d ln ν/d ln V, and a slope is that times the frequency over the bulk modulus, both at zero pressure and 0 K.", "In our tests, two codes' Grüneisen parameters differed by up to 0.15 for lines above 170 cm⁻¹, and mostly by up to 0.4 for those from 90 to 150, and none under 90 was compared. For a line near 90 cm⁻¹ that pressure softens fast, they were −5.9 and −4.4.", "Polar modes are taken at their transverse frequencies."], "caution": "The crystal's structure or ground state is in some doubt; see the notes after the results.", "values": {"highest_mode_slope_cm-1_per_GPa": 1.6, "highest_mode_gruneisen_parameter": 0.18, "least_gruneisen_parameter_of_modes_from_50_cm-1": -0.5, "modes": [{"frequency_cm-1": 53, "symmetry": "Au", "allowed_in": "neither Raman nor infrared", "gruneisen_parameter": 0.4, "slope_cm-1_per_GPa": 0.7, "kinetic_energy_and_motion": "Pd 66%, Se 34%"}, {"frequency_cm-1": 54, "symmetry": "B3u", "allowed_in": "infrared", "gruneisen_parameter": 1.1, "slope_cm-1_per_GPa": 2.1, "kinetic_energy_and_motion": "Se 56%, Pd 44%"}, {"frequency_cm-1": 85, "symmetry": "B1g", "allowed_in": "Raman", "gruneisen_parameter": 0.5, "slope_cm-1_per_GPa": 1.4, "kinetic_energy_and_motion": "Se 100%"}, {"frequency_cm-1": 86, "symmetry": "B1u", "allowed_in": "infrared", "gruneisen_parameter": -0.3, "slope_cm-1_per_GPa": -0.9, "kinetic_energy_and_motion": "Pd 88%"}, {"frequency_cm-1": 89, "symmetry": "B1u", "allowed_in": "infrared", "gruneisen_parameter": -0.5, "slope_cm-1_per_GPa": -1.4, "kinetic_energy_and_motion": "Se 63%, Pd 37%"}, {"frequency_cm-1": 117, "symmetry": "Au", "allowed_in": "neither Raman nor infrared", "gruneisen_parameter": -0.1, "slope_cm-1_per_GPa": -0.3, "kinetic_energy_and_motion": "Pd 58%, Se 42%"}, {"frequency_cm-1": 122, "symmetry": "B2u", "allowed_in": "infrared", "gruneisen_parameter": 0.3, "slope_cm-1_per_GPa": 1.2, "kinetic_energy_and_motion": "Pd 96%"}, {"frequency_cm-1": 131, "symmetry": "B3u", "allowed_in": "infrared", "gruneisen_parameter": 0.7, "slope_cm-1_per_GPa": 3.2, "kinetic_energy_and_motion": "Pd 61%, Se 39%"}, {"frequency_cm-1": 139, "symmetry": "B3g", "allowed_in": "Raman", "gruneisen_parameter": 0.2, "slope_cm-1_per_GPa": 1.0, "kinetic_energy_and_motion": "Se 100%"}, {"frequency_cm-1": 144, "symmetry": "B2g", "allowed_in": "Raman", "gruneisen_parameter": 0.0, "slope_cm-1_per_GPa": 0.1, "kinetic_energy_and_motion": "Se 100%"}, {"frequency_cm-1": 148, "symmetry": "B3u", "allowed_in": "infrared", "gruneisen_parameter": 0.5, "slope_cm-1_per_GPa": 2.4, "kinetic_energy_and_motion": "Se 70%, Pd 30%"}, {"frequency_cm-1": 150, "symmetry": "B2u", "allowed_in": "infrared", "gruneisen_parameter": 0.6, "slope_cm-1_per_GPa": 3.4, "kinetic_energy_and_motion": "Se 70%, Pd 30%"}, {"frequency_cm-1": 160, "symmetry": "Au", "allowed_in": "neither Raman nor infrared", "gruneisen_parameter": 0.5, "slope_cm-1_per_GPa": 2.5, "kinetic_energy_and_motion": "Pd 100%; stretches Pd–Se"}, {"frequency_cm-1": 167, "symmetry": "B1g", "allowed_in": "Raman", "gruneisen_parameter": 0.6, "slope_cm-1_per_GPa": 3.6, "kinetic_energy_and_motion": "Se 100%; stretches Pd–Se"}, {"frequency_cm-1": 172, "symmetry": "Ag", "allowed_in": "Raman", "gruneisen_parameter": 0.33, "slope_cm-1_per_GPa": 2.0, "kinetic_energy_and_motion": "Se 100%"}, {"frequency_cm-1": 179, "symmetry": "B3g", "allowed_in": "Raman", "gruneisen_parameter": 0.44, "slope_cm-1_per_GPa": 2.8, "kinetic_energy_and_motion": "Se 100%"}, {"frequency_cm-1": 204, "symmetry": "B1g", "allowed_in": "Raman", "gruneisen_parameter": 0.3, "slope_cm-1_per_GPa": 2.1, "kinetic_energy_and_motion": "Se 100%; stretches Pd–Se"}, {"frequency_cm-1": 206, "symmetry": "B1u", "allowed_in": "infrared", "gruneisen_parameter": 0.23, "slope_cm-1_per_GPa": 1.7, "kinetic_energy_and_motion": "Pd 67%, Se 33%; stretches Pd–Se"}, {"frequency_cm-1": 207, "symmetry": "Ag", "allowed_in": "Raman", "gruneisen_parameter": 0.55, "slope_cm-1_per_GPa": 4.0, "kinetic_energy_and_motion": "Se 100%"}, {"frequency_cm-1": 210, "symmetry": "B3u", "allowed_in": "infrared", "gruneisen_parameter": 0.45, "slope_cm-1_per_GPa": 3.3, "kinetic_energy_and_motion": "Se 51%, Pd 49%; stretches Pd–Se"}, {"frequency_cm-1": 213, "symmetry": "Au", "allowed_in": "neither Raman nor infrared", "gruneisen_parameter": 0.21, "slope_cm-1_per_GPa": 1.6, "kinetic_energy_and_motion": "Pd 76%, Se 24%; stretches Pd–Se"}, {"frequency_cm-1": 222, "symmetry": "B1u", "allowed_in": "infrared", "gruneisen_parameter": 0.36, "slope_cm-1_per_GPa": 2.8, "kinetic_energy_and_motion": "Pd 60%, Se 40%; stretches Pd–Se"}, {"frequency_cm-1": 231, "symmetry": "B2u", "allowed_in": "infrared", "gruneisen_parameter": 0.47, "slope_cm-1_per_GPa": 3.8, "kinetic_energy_and_motion": "Pd 51%, Se 49%; stretches Pd–Se"}, {"frequency_cm-1": 246, "symmetry": "B3u", "allowed_in": "infrared", "gruneisen_parameter": 0.57, "slope_cm-1_per_GPa": 4.9, "kinetic_energy_and_motion": "Pd 69%, Se 31%; stretches Pd–Se"}, {"frequency_cm-1": 247, "symmetry": "B2u", "allowed_in": "infrared", "gruneisen_parameter": 0.4, "slope_cm-1_per_GPa": 3.5, "kinetic_energy_and_motion": "Pd 71%, Se 29%; stretches Pd–Se"}, {"frequency_cm-1": 257, "symmetry": "Ag", "allowed_in": "Raman", "gruneisen_parameter": 0.33, "slope_cm-1_per_GPa": 3.0, "kinetic_energy_and_motion": "Se 100%; stretches Se–Se"}, {"frequency_cm-1": 262, "symmetry": "B2u", "allowed_in": "infrared", "gruneisen_parameter": 0.18, "slope_cm-1_per_GPa": 1.6, "kinetic_energy_and_motion": "Se 96%; stretches Se–Se"}], "bulk_modulus_GPa": 29, "percent_change_of_axes_for_1_percent_of_volume": {"a": 0.02, "b": 0.77, "c": 0.21}}, "structure": {"cell": {"a": 6.091, "b": 12.762, "c": 5.851}, "sites": [["Pd", "8d", 0.25, 0.25, 0], ["Se", "4c", 0, 0.1435, 0.25], ["Se", "8g", 0.1949, 0.4011, 0.25]], "relaxed_in": "r²SCAN+rVV10", "starting_structure": "a calculated one from the Open Quantum Materials Database"}, "ground_state": {"method": "r²SCAN+rVV10", "program": "dft", "energy_above_hull_meV_per_atom": 27, "magnetic_order": "none"}, "notes_on_the_results": {"notes": ["A separate calculation of its harmonic spectrum, by frozen waves, found no imaginary mode at its own wavevectors.", "The remaining notes are on the crystal's structure and ground state.", "In r²SCAN+rVV10, a gap as narrow as this crystal's is often half the real one, or less."]}, "run_times": {"this_property": ["r²SCAN+rVV10 relaxation in a fixed cell, 8 runs (10 atoms, 200 k-points): from 9 s (1 step) to 19 s (4 steps) on 16 vCPUs (AMD EPYC), summing to 95 s.", "r²SCAN+rVV10 finite-difference Γ-point phonons with their ground state, 4 runs (10 atoms): from 82 s (200 k-points) to 10 min (720 k-points) on 16 vCPUs, summing to 21 min.", "Together these used 6.0 vCPU-hours."]}}